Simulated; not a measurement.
{"formula": "La3Rh2Au2Ge4", "space_group": "Immm", "property": "Mössbauer parameters", "of": {"nucleus": "197Au"}, "method": {"name": "r²SCAN", "program": "dft", "known_error": "Those of linear gold(I) were 11 to 38% too small, and those of square-planar gold(III) up to 1.9 mm/s off, most of all where the measured one is near zero."}, "notes": ["Spin–orbit coupling is left out, which can move the gradients at and beside Au. In our tests it moved some heavy elements' by next to nothing, and Bi's in Bi₂Se₃ by over half.", "The line was fitted to shifts from −1.47 to +2.45 mm/s, so one outside that range may be further off."], "structure": {"cell": {"a": 4.218, "b": 4.329, "c": 25.827}, "sites": [["La", "2a", 0, 0, 0], ["La", "4j", 0.5, 0, 0.3497], ["Rh", "4i", 0, 0, 0.2499], ["Au", "4j", 0.5, 0, 0.0993], ["Ge", "4i", 0, 0, 0.4512], ["Ge", "4j", 0.5, 0, 0.2001]], "relaxed_in": "r²SCAN", "starting_structure": "a calculated one from the Open Quantum Materials Database"}, "values": {"sites": {"Au": {"isomer_shift_mm_per_s": null, "quadrupole_splitting_mm_per_s": 3.84, "Vzz_1e21_V_per_m2": 36.1, "asymmetry": 0.15, "Vzz_axis": "along a"}}}, "ground_state": {"method": "r²SCAN", "program": "dft", "energy_above_hull_meV_per_atom": 16, "magnetic_order": "none"}, "notes_on_the_results": {"notes": ["The parameters are for atoms at rest. Velocities are for the γ ray of 77.3 keV. The splitting has the sign of eQVzz, for the ground level's tabulated quadrupole moment Q of +547 mb (Stone, IAEA, INDC(NDS)-0833, 2021).", "At Au the isomer shift comes out as +4.47 mm/s.", "By Löwdin's projections in the DFT code, Au's d orbitals hold 9.54 electrons, and dxy + dx²−y² − (dxz + dyz)/2 − dz² is −0.06, with z along the axis of Vzz. These counts move charge from anions to cations, so they compare only between sites with like neighbours, and to about 0.03 electron. A positive imbalance makes Vzz more positive, but uneven p orbitals, which aren't counted, often outweigh it.", "The isomer shift is against a source in Pt, from the density at the nucleus by a straight line that is fitted to the measured shifts of 12 sites. It misses those by nearly a fifth of their range, so the shift isn't given as a value."]}, "run_times": {"this_property": ["r²SCAN single point with electric field gradients (11 atoms, 880 k-points): 3.7 min on 4 vCPUs (Intel Xeon).", "r²SCAN single point with electric field gradients on a coarser k-mesh as a check (11 atoms, 400 k-points): 45 s on 4 vCPUs (Intel Xeon).", "r²SCAN single point (11 atoms, 400 k-points): 63 s on 4 vCPUs (AMD EPYC).", "Together these used 22 vCPU-minutes."]}}